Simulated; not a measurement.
{"formula": "Zn2Ti3O8", "space_group": "P4_332", "property": "point defect", "of": {"defect": "Li on Zn's site"}, "method": {"name": "HSE06 supercell at one k-point, with the atoms held where r²SCAN left them after a search in PBEsol, and corrected for its size", "program": "VASP 6.6.1, with our DFT code for the band gap and the permittivities, and pydefect 0.10.1 for the correction", "known_error": "Only two deep acceptors' levels were checked, which were 0.06 and 0.13 eV deeper than measured."}, "notes": ["Only the nearest neighbours are listed, so longer bonds may be left out.", "In such a compound of Ti, HSE06's gap may be too wide as well as too narrow, and the levels' depths err with it.", "The remaining notes are on the crystal's structure and ground state.", "In a wide-gap oxide of Ti, V, Nb, Ta, Mo or W, the gap in r²SCAN is typically 0 to 15% below the measured edge of absorption, by our tests."], "caution": "Some of these results are doubtful; see the notes after them.", "values": {"host_band_gap_eV": 4.42, "stable_charges": null, "transition_levels": [{"charges": "+2/-1", "above_valence_band_eV": null, "below_conduction_band_eV": null}]}, "structure": {"cell": {"a": 8.375}, "sites": [["Zn", "8c", 0.2565, 0.2565, 0.2565], ["Ti", "12d", 0.125, 0.3628, 0.8872], ["O", "8c", 0.3916, 0.3916, 0.3916], ["O", "24e", 0.1071, 0.1397, 0.3911]], "relaxed_in": "r²SCAN", "starting_structure": "a calculated one from the Open Quantum Materials Database"}, "ground_state": {"method": "r²SCAN", "program": "our DFT code", "energy_above_hull_meV_per_atom": 0, "magnetic_order": "none"}, "notes_on_the_results": {"notes": ["Charges from +3 to −1 were calculated, in a supercell of 104 atoms whose images lie 11.8 Å apart. There, at one mean-value k-point, away from Γ, VASP relaxed 15 defect structures with PBEsol, and then, with r²SCAN, the best at each charge that the defect held. A relaxation stops, often at its first step in the second functional, once it is predicted to gain under 4 meV more in the first or 8 meV in the second, and that gain is counted. One that runs out of steps may have up to 50 meV left. The size correction (after Kumagai and Oba) uses a static permittivity of 23.", "VASP then ran HSE06 on four of the defect's structures and on the perfect cell, with the atoms held. Those are the states that were stable in r²SCAN or might become so, and the hybrid hasn't tested any other charge. The valence-band top is the perfect cell's highest level, moved by r²SCAN's step from its k-point to the true top, and the gap of 4.4 eV is HSE06's by our DFT code.", "The study in r²SCAN has these doubts. The closed shell at a charge of +1 came out unstable beside a stable open one, from whose structure it wasn't started. So a lower form or spin of it may have been missed, and its energy and levels aren't settled. The hybrid ran only on its structures, so a level beside a charge of +1 isn't settled here either.", "As the Fermi level rises through the gap, the defect's charge seems to go from +2 to −1. (+2/−1) isn't settled, and came out 0.94 eV above the valence-band top and 3.48 eV below the conduction-band bottom. It takes more than one electron at once (negative U), and there the charge +1 lies 0.08 eV higher and 0 lies 0.24 eV higher.", "Counting from the valence-band top, the study from r²SCAN's energies, in the same gap, has (+2/−1) at 0.80 eV. Not all of that study's levels are settled.", "At a charge of −1, it has 4 O at 1.98 Å, where Zn had 4 O at 1.95 Å. At a charge of +2, with one unpaired electron and 93% of the atoms' spin on two O, it has 4 O at 1.88 to 2.14 Å, where Zn had 4 O at 1.95 Å, and lies 0.3 Å off the site, and one O atom has moved 1.0 Å off its site, and two O have formed a bond of 1.34 Å.", "At a charge of +1, HSE06 leaves a force of 1.3 eV/Å, net of any in the perfect cell, on an atom of a localised state that misses being stable by 0.08 eV, so that state might gain up to some tenths of an eV by relaxing.", "The remaining notes are on the crystal's structure and ground state.", "Learned potentials relaxed some other structures of this formula and put them higher, and DFT didn't calculate them, so one may still be lower."]}, "run_times": {"this_property": ["Our DFT code, r²SCAN single point (52 atoms, 3×3×3 k-mesh): 46 s on 4 vCPUs (Intel Xeon Platinum 8259CL).", "Our DFT code, HSE06 single point with band energies (52 atoms, 3×3×3 k-mesh, bands at 1 k-point): 3.3 min on 32 vCPUs (AMD EPYC).", "Our DFT code, r²SCAN single point with band energies (52 atoms, 32 k-points, bands at 4 k-points): 13 s on 16 vCPUs (AMD EPYC).", "Our DFT code, r²SCAN DFPT Γ-point phonons, permittivity and Born charges with their ground state (52 atoms, 3×3×3 k-mesh, further k-points of its own for the field's response): 6.8 min on 4 vCPUs (AMD EPYC 9R45).", "pydefect, finite-size charge corrections, 21 runs: 2 to 4 s each on 4 vCPUs (AMD EPYC), summing to 58 s.", "Its runs, timed or not, include those on the perfect crystal, and the semilocal search for the defect's structures."]}}